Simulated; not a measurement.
{"formula": "MgCo2V2O8", "space_group": "C2/m", "property": "lattice thermal conductivity", "of": {"temperature_K": 600}, "method": {"name": "the phonons' Boltzmann equation with three-phonon, four-phonon and isotope scattering but none by spins, and wave-like tunnelling between branches, on forces from r²SCAN+U", "program": "The DFT code, phono3py 4.13 and FourPhonon 1.3, with our own scripts for the force constants", "known_error": "In our test of r²SCAN near 300 K on 7 crystals with such strongly damped phonons, it was typically a factor of 1.4 from the measured value, and mostly too low. None of those was a metal or a magnet, or held hydrogen."}, "notes": ["The crystal is taken as perfectly ordered, and any mixing of its elements on one kind of site, as in a solid solution, would usually lower the conductivity, and greatly if their masses differ widely.", "The conductivity is a mean over directions, for the perfect lattice as it is at 0 K, whether or not that survives to this temperature.", "The force constants were fitted to the forces in 54 randomly displaced supercells, with Born charges found by perturbation theory with PBEsol+U, on the crystal as relaxed in that, with a U of 3.32 eV on Co and 2.4 eV on V.", "The forces are those of the antiferromagnetic state that was calculated, at 0 K. Heat that the spins carry is left out, and so is their scattering of phonons. That scattering would lower the lattice's part, above all where the spins are disordered. In our test at 300 K, MnF₂, MnO and MnTe, and NiO and Fe₂O₃ with a U, came out at 0.7 to 1.4 times their measured conductivities, but Cr₂O₃ at 3.4 times.", "The strongest bonds set the cubic forces' share, which says little of a loosely held atom.", "The carriers' medians are weighted by the heat that each mode carries, and that of the free path needn't be the product of the other two. These medians follow whichever modes still carry the heat, so more scattering can raise them.", "Branches are counted from the lowest at each wavevector.", "The phonons' mesh has 630 wavevectors, and a listed mode's share of the heat is that of all its equivalent wavevectors together. The modes nearest Γ also stand for the longer waves that the mesh misses, so their shares, and those of the lowest frequencies, depend on the mesh.", "Tunnelling between branches is in the conductivity, and is left out of the shares of the heat and of the medians.", "An element's sites are numbered in the order in which the structure lists them.", "The heat capacity and the diffusivity too are the vibrations' alone.", "Wavevectors q are in the reciprocal axes of the conventional cell.", "The remaining notes are on the crystal's structure and ground state.", "In our tests on oxides, the gap in r²SCAN with a U missed measured ones by 0.5 eV on average, and was about as often too wide as too narrow.", "r²SCAN+U can choose the wrong magnetic order, or give one to a crystal that really has none."], "caution": "Some of these results are doubtful; see the notes after them.", "structure": {"cell": {"a": 9.871, "b": 5.962, "c": 5.778, "beta": 122.76}, "sites": [["Mg", "2a", 0, 0, 0], ["Co", "4f", 0.25, 0.25, 0.5], ["V", "4i", 0.3771, 0, 0.1237], ["O", "4i", 0.2453, 0, 0.2503], ["O", "4i", 0.2647, 0, 0.7725], ["O", "8j", 0.0044, 0.2675, 0.7639]], "relaxed_in": "r²SCAN+U (U = 2.3 eV on Co and 1 eV on V)", "starting_structure": "a calculated one from the Materials Project"}, "values": {"conductivity_W_per_m_K": 3.7, "conductivity_by_axis_W_per_m_K": {"a": 3.8, "b": 3.4, "c": 4.0}, "isotopically_pure_conductivity_W_per_m_K": 3.7, "conductivity_in_100_nm_grains_W_per_m_K": 3.0, "conductivity_by_axis_within_one_100_nm_grain_W_per_m_K": {"a": 3.0, "b": 2.9, "c": 3.2}, "frequency_below_which_heat_is_carried_in_100_nm_grains_cm-1": {"50%": 92, "90%": 338}, "percent_of_heat_by_the_lowest_three_branches_in_100_nm_grains": 70, "lattice_thermal_diffusivity_mm2_per_s": 1.1, "isochoric_heat_capacity_MJ_per_m3_K": 3.44, "heat_carriers": {"median_free_path_nm": 14, "median_speed_km_per_s": 3.6, "median_lifetime_ps": 3.7, "percent_of_heat_capacity_that_carries_half_the_heat": 0.72}, "frequency_below_which_heat_is_carried_cm-1": {"50%": 78, "90%": 285}, "percent_of_heat_by_frequency_cm-1": {"0 to 50": 21, "50 to 100": 42, "100 to 150": 16, "150 to 200": 5, "200 to 250": 3, "250 to 300": 3, "300 to 350": 2, "350 to 400": 1, "400 to 450": 1, "over 450": 5}, "percent_of_heat_by_branch": {"1": 23, "2": 31, "3": 22, "4": 3, "5": 2, "6": 1, "7 to 39": 18}, "modes_that_carry_the_most_heat": [{"branch": 3, "at": "q = (1/5, 0, −1/9)", "equivalent_wavevectors": 2, "frequency_cm-1": 55, "speed_km_per_s": 7.1, "lifetime_ps": 18, "percent_of_heat": 4.4}, {"branch": 3, "at": "q = (0, 0, 1/9)", "equivalent_wavevectors": 2, "frequency_cm-1": 55, "speed_km_per_s": 7.1, "lifetime_ps": 9.9, "percent_of_heat": 2.5}, {"branch": 3, "at": "q = (0, 1/7, 0)", "equivalent_wavevectors": 2, "frequency_cm-1": 54, "speed_km_per_s": 6.6, "lifetime_ps": 8.9, "percent_of_heat": 2.3}, {"branch": 1, "at": "q = (1/5, 0, 0)", "equivalent_wavevectors": 2, "frequency_cm-1": 31, "speed_km_per_s": 3.9, "lifetime_ps": 30, "percent_of_heat": 2.3}, {"branch": 2, "at": "q = (1/5, 0, 0)", "equivalent_wavevectors": 2, "frequency_cm-1": 33, "speed_km_per_s": 4.0, "lifetime_ps": 24, "percent_of_heat": 1.9}, {"branch": 1, "at": "q = (1/5, 1/7, −1/9)", "equivalent_wavevectors": 4, "frequency_cm-1": 41, "speed_km_per_s": 3.7, "lifetime_ps": 15, "percent_of_heat": 1.8}, {"branch": 2, "at": "q = (0, 1/7, 0)", "equivalent_wavevectors": 2, "frequency_cm-1": 33, "speed_km_per_s": 4.0, "lifetime_ps": 19, "percent_of_heat": 1.8}, {"branch": 2, "at": "q = (1/5, 1/7, −1/9)", "equivalent_wavevectors": 4, "frequency_cm-1": 42, "speed_km_per_s": 3.8, "lifetime_ps": 11, "percent_of_heat": 1.5}], "heat_capacity_weighted_anharmonic_linewidth_percent_of_frequency": 4.2, "cubic_forces_at_classical_thermal_displacements_percent_of_harmonic": 21, "four_phonon_percent_of_heat_carrying_phonons_scattering": 9, "tunnelling_percent_of_conductivity": 16}, "ground_state": {"method": "r²SCAN+U", "program": "dft", "energy_above_hull_meV_per_atom": 19, "magnetic_order": "antiferromagnetic"}, "notes_on_the_results": {"notes": ["The conductivity would be 9% higher without four-phonon scattering, and unchanged in the relaxation-time approximation.", "Our own correction for the longest sound waves, which phono3py's mesh samples poorly, gives 12% of the conductivity.", "The grains' walls are taken to scatter every phonon. The conductivity in grains includes 0.60 W/(m K) of tunnelling, which was calculated again with the walls' scattering added to the modes' widths. The values by axis within one grain include tunnelling.", "Tunnelling isn't calculated again for the mean values without four-phonon scattering and with one isotope of each element, but is held at 0.60 W/(m K).", "By the fitted force constants, the lowest optical mode at Γ is 124 cm⁻¹, moving the atoms mostly along a, with 93% of its kinetic energy on Co; and the lowest mode of the waves that double the cell, at q = (1, 0, 1/2), is 86 cm⁻¹, with 60% of its kinetic energy on Co, 23% on O (13% on O3) and 13% on V. A mode can be low because its atoms are heavy, so these shares needn't show which atom is held most loosely.", "At 600 K its phonons are strongly damped. Heat then also shifts their frequencies, which is left out, and can change the value by a third or more.", "A separate calculation of its harmonic spectrum, by frozen waves, found no imaginary mode at its own wavevectors.", "The remaining notes are on the crystal's structure and ground state.", "Learned potentials relaxed some other structures of this formula and put them higher, and DFT didn't calculate them, so one may still be lower."]}, "run_times": {"this_property": ["Drawing of randomly displaced supercells: 2 s on 4 vCPUs (AMD EPYC).", "r²SCAN+U single point, 58 runs (spin-polarised): from 27 s (104 atoms, 2 k-points) to 2.5 min (130 atoms, 2×2×2 k-mesh) on 16 vCPUs (AMD EPYC), summing to 67 min.", "PBEsol+U single point, 2 runs (26 atoms, 36 k-points, spin-polarised): 16 to 19 s each on 4 vCPUs (AMD EPYC).", "PBEsol+U single point (26 atoms, 140 k-points, spin-polarised): 19 s on 16 vCPUs (AMD EPYC).", "PBEsol+U search for the lowest filling of the orbitals (26 atoms, 12 k-points, spin-polarised, light settings): 2.2 min on 4 vCPUs (AMD EPYC).", "PBEsol+U relaxation (26 atoms, 36 k-points, spin-polarised, 6 steps): 14 s on 16 vCPUs (AMD EPYC).", "PBEsol+U single point with band energies, 2 runs (26 atoms, 140 k-points, spin-polarised): 27 s (bands at 37 k-points) and 28 s (bands at 98 k-points) on 16 vCPUs (AMD EPYC).", "PBEsol+U DFPT permittivity and Born charges with their ground state (26 atoms, 60 k-points, further k-points of its own for the field's response, spin-polarised): 3.8 min on 16 vCPUs (AMD EPYC).", "phono3py and FourPhonon, phonon Boltzmann transport with three-phonon scattering and randomly sampled four-phonon processes, after a fit of force constants to given forces (13 atoms, 630 three-phonon q-points): 6.0 min on 16 vCPUs (AMD EPYC).", "Together these used 21 vCPU-hours."]}}